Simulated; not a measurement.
{"formula": "CaHPO4·2H2O", "space_group": "Cc", "property": "band gap", "method": {"name": "HSE06, without phonons or spin–orbit coupling, but for the values that name the coupling", "program": "dft"}, "notes": ["HSE06's band edges were sought on its k-mesh, at points where the ground state's bands lie at or near their edges, and where its own levels pointed to a narrower gap. So a place that symmetry doesn't fix is usually taken from those bands, and is only rough.", "Coordinates of k are in the reciprocal axes of the conventional cell."], "values": {"band_gap_eV": 7.41, "gap_type": "indirect, but nearly direct", "valence_top_at": "near k = (0.19, 0.83, −0.1)", "conduction_bottom_at": "Γ", "least_direct_gap_eV": 7.44, "least_direct_gap_at": "Γ", "band_gap_with_spin_orbit_eV": 7.41}, "structure": {"cell": {"a": 6.279, "b": 15.057, "c": 5.773, "beta": 119.43}, "sites": [["Ca", "4a", 0, 0.171, 0], ["H", "4a", 0.0973, 0.4341, 0.0972], ["H", "4a", 0.2435, 0.0867, 0.5341], ["H", "4a", 0.2494, 0.0079, 0.3588], ["H", "4a", 0.2663, 0.4874, 0.753], ["H", "4a", 0.2919, 0.3296, 0.8895], ["P", "4a", 0.4823, 0.1771, 0.9857], ["O", "4a", 0.0731, 0.2822, 0.3099], ["O", "4a", 0.2199, 0.3683, 0.7276], ["O", "4a", 0.2475, 0.0732, 0.3688], ["O", "4a", 0.2622, 0.4482, 0.2377], ["O", "4a", 0.2879, 0.1059, 0.8517], ["O", "4a", 0.387, 0.2472, 0.1061]], "relaxed_in": "r²SCAN+rVV10", "starting_structure": "a measured one, of the deuterated compound, from the Crystallography Open Database"}, "ground_state": {"method": "r²SCAN+rVV10", "program": "dft", "energy_above_hull_meV_per_atom": 0, "band_gap_eV": 6.14, "magnetic_order": "none"}, "notes_on_the_results": {"notes": ["Spin–orbit coupling doesn't change the gap in r²SCAN on this structure, and so is taken not to change HSE06's."], "on_the_method": {"known_error": "In our tests on 19 crystals other than halides to which it gave over 6 eV, HSE06 missed the measured gap, mostly an edge of absorption, by 0.65 eV on average, and was usually too narrow."}}, "run_times": {"this_property": ["HSE06 single point with band energies (26 atoms, 24 k-points, bands at 3 k-points): 25 s on 16 vCPUs (AMD EPYC).", "r²SCAN single point (26 atoms, 40 k-points): 12 s on 4 vCPUs (AMD EPYC).", "r²SCAN single point (26 atoms, 162 k-points): 13 s on 16 vCPUs (AMD EPYC).", "r²SCAN single point with band energies, 2 runs (26 atoms, 40 k-points): 7 s (bands at 38 k-points) and 18 s (bands at 112 k-points) on 16 vCPUs (AMD EPYC).", "r²SCAN+SOC single point with band energies (26 atoms, 40 k-points, with a search for the band edges over many further k-points): 62 s on 16 vCPUs (AMD EPYC).", "Together these used 34 vCPU-minutes.", "Of these, the runs added for a study of the band edges with spin–orbit coupling (methods run: r²SCAN, r²SCAN+SOC) used 27 vCPU-minutes.", "A calculation may also rest on runs that weren't added for it."]}}